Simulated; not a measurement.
{"property": "the formation energy of a kink in a step, from a kinked vicinal face", "crystal": "hcp Ru", "terrace": "(0001)", "step": "the close-packed steps (A and B in turn)", "kinked_faces": "(-1 3 -2 18)", "series": ["Kinks in the close-packed steps (A and B in turn) on Ru(0001), by the kinks' spacing", "Kinks every 2.5 periods in the close-packed steps (A and B in turn) between the (0001) terraces of hcp crystals, by the crystal"], "method": "Plane-wave PAW DFT in VASP 6.6.1, in r²SCAN+rVV10, PBEsol, RPBE and LDA, with the dataset Ru (made for PBE), a cutoff of 400 eV and 0.3 eV of first-order Methfessel–Paxton smearing, from which the energies are extrapolated to none. In rVV10, b is 11.95. PBEsol relaxed the atoms, keeping their symmetry, until no force passed 0.010 eV/Å, with rough real-space projectors and at least 7 k-points in the whole zone. Each method's energy is a single point on that structure, stretched to the method's own bulk lattice, on at least 34 k-points in PBEsol and as dense a mesh in the others. Each slab's energy includes a small correction for the truncation of its Ewald sum. The runs have no spin. There is no spin–orbit, zero-point or thermal term. No reconstruction was tried, though some real faces and edges have one.", "definitions": "At a kink a step moves sideways by one row of atoms. Its energy is that of a vicinal face with regularly kinked steps, less that of its terraces, from flat slabs, and less that of the same length of straight step, from a vicinal face with nearly the same terraces' width and thickness. It includes the kinks' interaction at this spacing. It is the mean for a kink in an A step and one in a B step, which a vicinal face of this crystal can't part. The distance between thermal kinks is an estimate for independent single kinks with no vibrational entropy: a × (1 + exp(ε/kT)/2), where a is the spacing of the edge's atoms and ε is the kink's energy. As it comes from the A and B steps' mean energy, kinks would lie closer than that on the step where they're cheaper, and further apart on the other. Each slab was cut from the bulk crystal with a centre of inversion, so that its two faces are alike, and no atom is held. Lengths are in Å, and atoms are listed from the outermost in. Neighbours are those within 3.15 Å as cut. An atom's move and the mean change in its distances to them are from the slab as cut. Its d centre is the mean energy of its filled d states, relative to the Fermi level.", "kink_energy_meV": {"r²SCAN+rVV10": 311, "PBEsol": 318, "RPBE": 267, "LDA": 328}, "changes_in_PBEsol's_kink_energy_in_numerical_checks": {"slabs about 9.5 Å thick in place of 12.5": "-16 meV (5%)", "a k-mesh about 1.25 times as coarse each way": "-3 meV (1%)"}, "trial_with_spin": "In r²SCAN+rVV10, on the relaxation's k-mesh and begun with 1 μB on each transition-metal atom, the thinner kinked slab kept up to 0.58 μB on an atom, and changed in energy by -2 meV for each kink, with its terrace and all that lies beneath.", "mean_distance_between_thermal_kinks_nm": {"200 °C": {"r²SCAN+rVV10": 270.0, "PBEsol": 320.0, "RPBE": 93.0, "LDA": 420.0}, "400 °C": {"r²SCAN+rVV10": 29.0, "PBEsol": 32.0, "RPBE": 14.0, "LDA": 39.0}}, "straight_step's_energy_at_this_thickness_meV_per_period": {"r²SCAN+rVV10": 569, "PBEsol": 569, "RPBE": 464, "LDA": 594}, "in_PBEsol": {"kinked_slabs": [{"kinks'_spacing_ang": 6.7, "terraces'_mean_width_ang": 8.4, "missing_neighbours_per_kink_beyond_the_straight_step's": 1.0, "fall_in_the_kink's_energy_by_relaxation_meV": 15, "face": "(-1 3 -2 18)", "atoms": {"Ru": 106}, "thickness_in_the_terrace's_layers": 5.9, "cell_ang": [[7.108, 0.0, 0.0], [-3.046, 16.386, 0.0], [0.0, 0.0, 23.9]], "upper_face's_atoms_that_lack_neighbours": ["Ru at 2.54 1.66 17.73; 6 neighbours; moved by +0.00 -0.08 -0.17; bonds -3.2%; d centre -2.45 eV", "Ru at -0.48 9.59 17.66; 6 neighbours; moved by +0.02 -0.06 -0.16; bonds -3.1%; d centre -2.43 eV", "Ru at 5.06 0.82 17.52; 7 neighbours; moved by -0.02 -0.08 -0.15; bonds -2.4%; d centre -2.55 eV", "Ru at 1.98 8.74 17.45; 7 neighbours; moved by -0.05 -0.07 -0.15; bonds -2.8%; d centre -2.62 eV", "Ru at 0.55 0.05 17.32; 8 neighbours; moved by +0.04 +0.00 -0.12; bonds -1.7%; d centre -2.66 eV", "Ru at 4.58 7.94 17.25; 8 neighbours; moved by +0.01 -0.01 -0.11; bonds -1.5%; d centre -2.64 eV", "Ru at 0.03 15.61 17.11; 9 neighbours; moved by +0.03 +0.03 -0.10; bonds -2.1%; d centre -2.92 eV", "Ru at 0.02 7.13 17.04; 9 neighbours; moved by +0.02 +0.03 -0.10; bonds -1.9%; d centre -2.92 eV", "Ru at 2.52 14.75 16.90; 9 neighbours; moved by -0.02 +0.01 -0.09; bonds -1.4%; d centre -2.83 eV", "Ru at 2.54 6.27 16.83; 9 neighbours; moved by +0.00 +0.01 -0.09; bonds -1.6%; d centre -2.86 eV", "Ru at -2.04 13.91 16.68; 9 neighbours; moved by -0.01 +0.03 -0.08; bonds -1.1%; d centre -2.81 eV", "Ru at 5.07 5.43 16.61; 9 neighbours; moved by -0.01 +0.02 -0.08; bonds -1.3%; d centre -2.84 eV", "Ru at 0.52 13.05 16.47; 9 neighbours; moved by +0.01 +0.01 -0.06; bonds -1.0%; d centre -2.78 eV", "Ru at 0.50 4.58 16.40; 9 neighbours; moved by -0.01 +0.02 -0.06; bonds -1.0%; d centre -2.79 eV", "Ru at 3.07 12.21 16.25; 9 neighbours; moved by +0.02 +0.02 -0.06; bonds -1.3%; d centre -2.82 eV", "Ru at 3.04 3.74 16.23; 10 neighbours; moved by +0.00 +0.03 +0.00; bonds -0.3%; d centre -2.87 eV", "Ru at -1.54 11.35 16.09; 10 neighbours; moved by -0.01 +0.02 +0.01; bonds -0.3%; d centre -2.87 eV", "Ru at 5.59 2.89 16.01; 10 neighbours; moved by +0.01 +0.03 +0.01; bonds -0.3%; d centre -2.88 eV", "Ru at 1.04 10.52 15.88; 11 neighbours; moved by +0.02 +0.03 +0.03; bonds -0.4%; d centre -3.19 eV", "Ru at 0.98 2.04 15.80; 11 neighbours; moved by -0.03 +0.03 +0.02; bonds -0.5%; d centre -3.21 eV", "Ru at 3.56 9.67 15.67; 11 neighbours; moved by +0.00 +0.03 +0.04; bonds -0.3%; d centre -3.16 eV"]}], "straight_slab": {"terraces'_width_ang": 8.1, "face": "(01-17)", "atoms": {"Ru": 42}, "thickness_in_the_terrace's_layers": 6.0, "cell_ang": [[2.687, 0.0, 0.0], [1.343, 16.829, 0.0], [0.0, 0.0, 23.8]], "upper_face's_atoms_that_lack_neighbours": ["Ru at 3.36 10.01 17.67; 7 neighbours; moved by +0.00 -0.07 -0.13; bonds -2.5%; d centre -2.59 eV", "Ru at 2.02 1.23 17.56; 7 neighbours; moved by +0.00 -0.07 -0.15; bonds -2.5%; d centre -2.56 eV", "Ru at 2.02 7.88 17.13; 9 neighbours; moved by +0.00 +0.05 -0.09; bonds -1.6%; d centre -2.90 eV", "Ru at 2.02 15.92 17.03; 9 neighbours; moved by +0.00 +0.04 -0.09; bonds -1.6%; d centre -2.87 eV", "Ru at 0.67 5.58 16.56; 9 neighbours; moved by +0.00 +0.00 -0.08; bonds -1.0%; d centre -2.79 eV", "Ru at 3.36 13.63 16.47; 9 neighbours; moved by +0.00 +0.01 -0.06; bonds -1.0%; d centre -2.78 eV", "Ru at 2.02 3.37 16.06; 10 neighbours; moved by +0.00 +0.04 +0.01; bonds -0.3%; d centre -2.89 eV", "Ru at 2.02 11.41 15.98; 11 neighbours; moved by +0.00 +0.04 +0.03; bonds -0.3%; d centre -3.14 eV"]}}, "bulk_lattices_ang": {"r²SCAN+rVV10": {"a": 2.701, "c": 4.253}, "PBEsol": {"a": 2.687, "c": 4.235}, "RPBE": {"a": 2.728, "c": 4.299}, "LDA": {"a": 2.675, "c": 4.219}}, "run_times": ["r²SCAN+rVV10 fit of a bulk lattice, in VASP (2 atoms): 517 s on 16 vCPUs (AMD EPYC).", "PBEsol fit of a bulk lattice, in VASP (2 atoms): 189 s on 16 vCPUs (AMD EPYC).", "RPBE fit of a bulk lattice, in VASP (2 atoms): 158 s on 16 vCPUs (AMD EPYC).", "LDA fit of a bulk lattice, in VASP (2 atoms): 156 s on 16 vCPUs (AMD EPYC).", "PBEsol relaxation of a slab, in VASP, 4 runs (32 to 106 atoms): 369 to 2,470 s each on 32 vCPUs (AMD EPYC, Intel Xeon).", "r²SCAN+rVV10 single point of a slab, in VASP, 4 runs (42 to 106 atoms): 797 to 11,211 s each on 32 vCPUs (AMD EPYC).", "PBEsol relaxation of a slab, in VASP, 9 runs (4 to 12 atoms): 42 to 439 s each on 16 vCPUs (AMD EPYC, Intel Xeon).", "r²SCAN+rVV10 single point of a slab, in VASP, 9 runs (4 to 12 atoms): 128 to 954 s each on 16 vCPUs (AMD EPYC).", "PBEsol single point of a slab, in VASP, 6 runs (32 to 106 atoms): 497 to 6,645 s each on 32 vCPUs (AMD EPYC).", "PBEsol single point of a slab, in VASP, 9 runs (4 to 12 atoms): 56 to 566 s each on 16 vCPUs (AMD EPYC).", "RPBE single point of a slab, in VASP, 2 runs (42 to 106 atoms): 1,251 to 7,840 s each on 32 vCPUs (AMD EPYC).", "RPBE single point of a slab, in VASP, 9 runs (4 to 12 atoms): 51 to 303 s each on 16 vCPUs (AMD EPYC).", "LDA single point of a slab, in VASP, 2 runs (42 to 106 atoms): 918 to 8,819 s each on 32 vCPUs (AMD EPYC, Intel Xeon).", "LDA single point of a slab, in VASP, 9 runs (4 to 12 atoms): 35 to 396 s each on 16 vCPUs (AMD EPYC)."]}